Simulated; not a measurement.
{"formula": "AgNbO3", "space_group": "R3c", "property": "spin–orbit splittings at the band edges", "method": {"name": "r²SCAN with spin–orbit coupling", "program": "dft", "known_error": "In our tests on 11 semiconductors with no atom heavier than tellurium, r²SCAN's split-off energies were typically 5% under the measured ones (in Carrier and Wei, arXiv:cond-mat/0403409), while its gaps are usually too narrow, and its spin splittings have had only one test against measurement (Sakano et al., arXiv:1205.3005)."}, "notes": ["The bands, and so the gap, were made self-consistent with spin–orbit coupling, with no atom moved.", "Coordinates of k are in the reciprocal axes of the conventional cell.", "The remaining notes are on the crystal's structure and ground state.", "r²SCAN puts Cu's and Ag's filled d levels too high, so such a compound's gap is typically 0.8 to 1.5 eV too narrow, and can close."], "caution": "Some of these results are doubtful; see the notes after them.", "structure": {"cell": {"a": 5.537, "c": 13.865}, "sites": [["Ag", "6a", 0, 0, 0], ["Nb", "6a", 0, 0, 0.2445], ["O", "18b", 0.001, 0.437, 0.0098]], "relaxed_in": "r²SCAN", "starting_structure": "a calculated one from the Alexandria database"}, "values": {"r²SCAN_gap_without_the_coupling_eV": 2.41, "r²SCAN_gap_with_the_coupling_eV": 2.32, "valence_top_at": "near k = (0.52, 0, 0.02)", "conduction_bottom_at": "Γ", "valence_spin_splitting_meV": 51, "conduction_spin_splitting_meV": 0, "conduction_spin_splitting_coefficient_α_eV_Å": 0.08}, "measured": ["Measured on AgNbO3 (Pbcm): band gap 2.8 eV (polycrystal, UV-vis absorption).", "Measured on AgNbO3 (phase not stated): band gap 2.9 eV.", "Measured on AgNbO3 (Pbcm): optical gap 2.8 eV (roughly, at an unstated temperature, by optical absorption, on a polycrystal)."], "ground_state": {"method": "r²SCAN", "program": "dft", "energy_above_hull_meV_per_atom": 15, "magnetic_order": "none"}, "notes_on_the_results": {"notes": ["Without the coupling, the conduction edge at Γ has three levels within 267 meV. With it, the second pair of levels there lies 43 meV higher than the first, and the third 310 meV higher. The closest fit to one threefold level has a split-off energy of 85 meV, with the reverse of the coupling's sign in p orbitals. That doesn't count as a value, since unrelated levels can fit an energy so far under their spread by chance.", "Without the coupling, the valence edge isn't a threefold level that lies clear of the other bands, so it gets no split-off energy.", "Spins at the valence edge: the band's two branches lie 51 meV apart. The edge is a valley away from the k-points at which time reversal makes them meet, so it has no linear coefficient. Of such points the band comes nearest to the edge at the zone-boundary point k = (0.5, 0, 0.5), 61 meV lower, near which its branches part by 2αk, with α of 0.58 eV Å roughly along [3 1 −2] and next to nothing across it.", "Spins at the conduction edge: the band's two branches lie within 1 meV of each other. Near Γ they part by 2αk, with a linear coefficient α of 0.08 eV Å along [0 0 1] and next to nothing across it. The two branches carry next to no spin.", "The remaining notes are on the crystal's structure and ground state.", "The crystal lies 15 meV per atom above another structure of this formula, one built by analogy in space group C2/m."]}, "run_times": {"this_property": ["r²SCAN+SOC single point with band energies (10 atoms, 4×4×4 k-mesh, with a search for the band edges over many further k-points): 18 s on 16 vCPUs (Intel Xeon)."]}}